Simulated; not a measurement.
{"formula": "C11H12Br2N2Pd", "space_group": "P-1", "property": "electric field gradients and quadrupole couplings", "method": {"name": "r²SCAN+rVV10", "program": "dft", "known_error": "In our tests on 74 crystals, 83 quadrupole couplings of various elements lay typically 10% from the measured ones, and within 25% four times in five, though small ones can be far off."}, "notes": ["The gradients are for atoms at rest. Vzz is the tensor's principal value of largest size. A coupling is the size of eQVzz/h, for the isotope's tabulated quadrupole moment Q (Stone, IAEA, INDC(NDS)-0833, 2021). A site's number counts its element's sites in the structure's order.", "Our tests had no ²H, and no ¹⁴N in a molecule. Where water or a CH₃, NH₃ or NH₄ group turns, a measured coupling is an average, and can be far smaller."], "caution": "The crystal's structure or ground state is in some doubt; see the notes after the results.", "structure": {"cell": {"a": 5.674, "b": 8.115, "c": 13.754, "alpha": 85.55, "beta": 86.29, "gamma": 80.16}, "sites": [["N", "2i", 0.0005, 0.1621, 0.4069], ["N", "2i", 0.0312, 0.9324, 0.3287], ["H", "2i", -0.0324, 0.4249, 0.2362], ["H", "2i", 0.0774, 0.6594, 0.4901], ["H", "2i", 0.0369, 0.1547, 0.1852], ["H", "2i", 0.1076, 0.3973, 0.407], ["H", "2i", 0.2276, 0.2448, 0.4986], ["H", "2i", 0.1997, 0.6126, 0.9541], ["H", "2i", 0.3302, 0.0315, 0.714], ["H", "2i", 0.3313, 0.9901, 0.3982], ["H", "2i", 0.2936, 0.8754, 0.9686], ["H", "2i", 0.3676, 0.7379, 0.6152], ["H", "2i", 0.3685, 0.0142, 0.1004], ["H", "2i", 0.3887, 0.401, 0.8589], ["Pd", "2i", 0.1763, 0.7135, 0.255], ["C", "2i", 0.0688, 0.2948, 0.4585], ["C", "2i", 0.1468, 0.023, 0.3793], ["C", "2i", 0.1412, 0.3878, 0.1985], ["C", "2i", 0.1996, 0.9828, 0.676], ["C", "2i", 0.1807, 0.2266, 0.167], ["C", "2i", 0.221, 0.8392, 0.6276], ["C", "2i", 0.2935, 0.5084, 0.1911], ["C", "2i", 0.3652, 0.6355, 0.915], ["C", "2i", 0.3773, 0.1432, 0.1137], ["C", "2i", 0.4238, 0.7933, 0.9255], ["C", "2i", 0.482, 0.5072, 0.86], ["Br", "2i", 0.0769, 0.1945, 0.8855], ["Br", "2i", 0.493, 0.6258, 0.3713]], "relaxed_in": "r²SCAN+rVV10", "starting_structure": "a measured one from the Crystallography Open Database"}, "values": {"sites": {"N1": {"Vzz_1e21_V_per_m2": -4.47, "asymmetry": 0.1, "isotope": "14N", "quadrupole_coupling_size_MHz": 2.21, "highest_NQR_line_MHz": 1.71}, "N2": {"Vzz_1e21_V_per_m2": -4.71, "asymmetry": 0.49, "isotope": "14N", "quadrupole_coupling_size_MHz": 2.33, "highest_NQR_line_MHz": 2.03}, "H1": {"Vzz_1e21_V_per_m2": 2.7, "asymmetry": 0.05, "isotope": "2H", "quadrupole_coupling_size_MHz": 0.186, "highest_NQR_line_MHz": 0.142}, "H2": {"Vzz_1e21_V_per_m2": 2.66, "asymmetry": 0.09, "isotope": "2H", "quadrupole_coupling_size_MHz": 0.184, "highest_NQR_line_MHz": 0.142}, "H3": {"Vzz_1e21_V_per_m2": 2.7, "asymmetry": 0.04, "isotope": "2H", "quadrupole_coupling_size_MHz": 0.187, "highest_NQR_line_MHz": 0.142}, "H4": {"Vzz_1e21_V_per_m2": 2.69, "asymmetry": 0.09, "isotope": "2H", "quadrupole_coupling_size_MHz": 0.186, "highest_NQR_line_MHz": 0.143}, "H5": {"Vzz_1e21_V_per_m2": 2.73, "asymmetry": 0.09, "isotope": "2H", "quadrupole_coupling_size_MHz": 0.189, "highest_NQR_line_MHz": 0.146}, "H6": {"Vzz_1e21_V_per_m2": 2.71, "asymmetry": 0.04, "isotope": "2H", "quadrupole_coupling_size_MHz": 0.187, "highest_NQR_line_MHz": 0.142}, "H7": {"Vzz_1e21_V_per_m2": 2.93, "asymmetry": 0.09, "isotope": "2H", "quadrupole_coupling_size_MHz": 0.203, "highest_NQR_line_MHz": 0.157}, "H8": {"Vzz_1e21_V_per_m2": 2.89, "asymmetry": 0.1, "isotope": "2H", "quadrupole_coupling_size_MHz": 0.2, "highest_NQR_line_MHz": 0.155}, "H9": {"Vzz_1e21_V_per_m2": 2.73, "asymmetry": 0.06, "isotope": "2H", "quadrupole_coupling_size_MHz": 0.189, "highest_NQR_line_MHz": 0.144}, "H10": {"Vzz_1e21_V_per_m2": 2.86, "asymmetry": 0.11, "isotope": "2H", "quadrupole_coupling_size_MHz": 0.198, "highest_NQR_line_MHz": 0.154}, "H11": {"Vzz_1e21_V_per_m2": 2.76, "asymmetry": 0.05, "isotope": "2H", "quadrupole_coupling_size_MHz": 0.191, "highest_NQR_line_MHz": 0.145}, "H12": {"Vzz_1e21_V_per_m2": 2.62, "asymmetry": 0.05, "isotope": "2H", "quadrupole_coupling_size_MHz": 0.181, "highest_NQR_line_MHz": 0.138}, "Pd": {"Vzz_1e21_V_per_m2": null}, "C1": {"Vzz_1e21_V_per_m2": 3.91, "asymmetry": 0.1}, "C2": {"Vzz_1e21_V_per_m2": -1.78, "asymmetry": 0.24}, "C3": {"Vzz_1e21_V_per_m2": 3.94, "asymmetry": 0.11}, "C4": {"Vzz_1e21_V_per_m2": -2.15, "asymmetry": 0.08}, "C5": {"Vzz_1e21_V_per_m2": 4.34, "asymmetry": 0.1}, "C6": {"Vzz_1e21_V_per_m2": -2.42, "asymmetry": 0.5}, "C7": {"Vzz_1e21_V_per_m2": 5.42, "asymmetry": 0.19}, "C8": {"Vzz_1e21_V_per_m2": 4.29, "asymmetry": 0.07}, "C9": {"Vzz_1e21_V_per_m2": 4.16, "asymmetry": 0.09}, "C10": {"Vzz_1e21_V_per_m2": 4.34, "asymmetry": 0.16}, "C11": {"Vzz_1e21_V_per_m2": 4.35, "asymmetry": 0.23}, "Br1": {"Vzz_1e21_V_per_m2": 33.4, "asymmetry": 0.15, "Vzz_axis": "towards a neighbouring Pd", "isotope": "79Br", "quadrupole_coupling_size_MHz": 249, "highest_NQR_line_MHz": 125}, "Br2": {"Vzz_1e21_V_per_m2": 36.0, "asymmetry": 0.03, "Vzz_axis": "towards a neighbouring Pd", "isotope": "79Br", "quadrupole_coupling_size_MHz": 269, "highest_NQR_line_MHz": 134}}}, "ground_state": {"method": "r²SCAN+rVV10", "program": "dft", "energy_above_hull_meV_per_atom": 273, "magnetic_order": "none"}, "notes_on_the_results": {"notes": ["In 10²¹ V/m², Vzz comes out as −6.91 (asymmetry 0.61) at Pd. That isn't given as a value, since it's what is left of large parts that cancel, on which our codes have disagreed.", "By Löwdin's projections, Br1's p orbital along the axis of Vzz holds 1.65 electrons, and the two across it 1.94 each on average; Br2's p orbital along the axis of Vzz holds 1.63 electrons, and the two across it 1.94 each on average. These counts move charge from anions to cations, so they compare only between sites with like neighbours, and to about 0.03 electron. In our tests such counts followed large changes of a gradient, but not always those of about 10%.", "The remaining notes are on the crystal's structure and ground state.", "In our tests on crystals of molecules, so narrow a gap in r²SCAN+rVV10 was typically 25 to 40% narrower than HSE06's."]}, "run_times": {"this_property": ["r²SCAN+rVV10 single point with electric field gradients (56 atoms, 72 k-points): 35 s on 16 vCPUs (Intel Xeon).", "r²SCAN+rVV10 single point (56 atoms, 72 k-points): 72 s on 16 vCPUs (Intel Xeon).", "Together these used 29 vCPU-minutes."]}}